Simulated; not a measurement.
{"formula": "CoAs3", "space_group": "Im-3", "property": "relaxed structure and ground state", "method": {"name": "BLYP", "program": "dft", "in_general": "The crystal is relaxed with density functional theory in a plane-wave PAW code, using BLYP, a GGA functional, with spin. DFT starts from a learned potential's guess (PET-MAD or PET-OMat) where that lies near the starting structure, and from the starting structure too where the guess goes far. A few collinear magnetic orders are tried wherever a moment survives, and the relaxation keeps the starting symmetry unless such an order lowers it. All this is at 0 K, for perfectly ordered crystals, without zero-point energy, spin–orbit coupling, a Hubbard U or long-range dispersion forces."}, "values": {"volume_Å3_per_atom": 18.83, "density_g_per_cm3": 6.26, "formation_energy_eV_per_atom": -0.155, "band_gap_eV": 0.0, "magnetic_order": "none"}, "structure": {"cell": {"a": 8.446}, "sites": [["Co", "8c", 0.25, 0.25, 0.25], ["As", "24g", 0, 0.1506, 0.3413]], "relaxed_in": "BLYP", "starting_structure": "a measured one from the Crystallography Open Database", "before_relaxation": {"space_group": "Im-3", "cell": {"a": 8.195}, "sites": [["Co", "8c", 0.25, 0.25, 0.25], ["As", "24g", 0, 0.1503, 0.3431]]}}, "measured": ["Measured at an unlisted temperature: a = 8.195 Å (Mandel and Donohue, Acta Crystallographica B 27, 2288, 1971; COD 2106188). The relaxed volume is 9.5% larger. In the measured cell, the relaxed fractional coordinates put every atom within 0.02 Å of its measured place."], "notes_on_the_results": {"notes": ["Relaxed CoAs₃: space group Im-3, 16 atoms in the primitive cell, 18.83 Å³ per atom, 6.26 g/cm³", "Neighbours: Co has 6 As at 2.40 Å [CoAs₆ octahedron, angles 85 to 95°]. As has 2 Co at 2.40 Å and 2 As at 2.54 and 2.68 Å.", "Formation energy: −0.155 eV per atom, from ferromagnetic hcp Co (space group P6_3/mmc) and grey As (space group R-3m).", "Magnetism: no moments. No lower state came from starting with parallel spins.", "Band gap (BLYP): none, or under 0.05 eV, as the valence and conduction bands touch or nearly do. The density of states at the Fermi level, averaged over about 0.1 eV, is under 0.02 per eV per atom."]}, "run_times": {"this_calculation": ["BLYP single point, 5 runs (16 atoms): from 3 s (5×5×5 k-mesh, light settings) to 22 s (5×5×5 k-mesh, spin-polarised, light settings) on 4 vCPUs (AMD EPYC), summing to 53 s.", "BLYP relaxation (16 atoms, 6×6×6 k-mesh, 5 steps): 33 s on 16 vCPUs (Intel Xeon).", "BLYP single point with band energies, 2 runs (16 atoms, 6×6×6 k-mesh): 7 s (bands at 2 k-points) and 21 s (bands at 59 k-points) on 4 vCPUs (AMD EPYC).", "BLYP single point with band energies (16 atoms, 6×6×6 k-mesh, bands at 151 k-points): 26 s on 16 vCPUs (Intel Xeon).", "Together these used 21 vCPU-minutes."]}}